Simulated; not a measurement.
{"formula": "GeSi7O16", "space_group": "P3_121", "property": "band gap", "method": {"name": "HSE06, without phonons or spin–orbit coupling, but for the values that name the coupling", "program": "dft"}, "notes": ["Whether the gap is direct is left open, since the calculated cell is nearly 8 copies of a smaller one, whose bands it folds together."], "values": {"band_gap_eV": 7.3, "gap_type": null, "least_direct_gap_eV": null, "band_gap_with_spin_orbit_eV": 7.3}, "structure": {"cell": {"a": 9.863, "c": 10.869}, "sites": [["Ge", "3a", 0.2342, 0, "1/3"], ["Si", "3a", 0.7353, 0, "1/3"], ["Si", "3b", 0.236, 0, "5/6"], ["Si", "3b", 0.7286, 0, "5/6"], ["Si", "6c", 0.2319, 0.5015, 0.3364], ["Si", "6c", 0.2345, 0.501, 0.8372], ["O", "6c", 0.0569, 0.8515, 0.28], ["O", "6c", 0.0657, 0.3689, 0.7857], ["O", "6c", 0.0721, 0.3667, 0.2747], ["O", "6c", 0.0735, 0.8663, 0.7739], ["O", "6c", 0.1336, 0.7057, 0.6092], ["O", "6c", 0.1417, 0.7081, 0.1136], ["O", "6c", 0.2057, 0.6379, 0.3937], ["O", "6c", 0.2106, 0.6373, 0.8961]], "relaxed_in": "r²SCAN", "starting_structure": "an ordered model of a disordered alloy, made by putting other elements into a structure from the Materials Project or the Crystallography Open Database and relaxing it with the learned potential PET-OMat"}, "ground_state": {"method": "r²SCAN", "program": "dft", "energy_above_hull_meV_per_atom": 13, "band_gap_eV": 6.07, "magnetic_order": "none"}, "notes_on_the_results": {"notes": ["Spin–orbit coupling doesn't change the gap in r²SCAN on this structure, and so is taken not to change HSE06's."], "on_the_method": {"known_error": "In our tests on 19 crystals other than halides to which it gave over 6 eV, HSE06 missed the measured gap, mostly an edge of absorption, by 0.65 eV on average, and was usually too narrow."}}, "run_times": {"this_property": ["HSE06 single point with band energies (72 atoms, 9 k-points, bands at 4 k-points): 1.8 min on 32 vCPUs (AMD EPYC).", "r²SCAN+SOC single point with band energies (72 atoms, 18 k-points, with a search for the band edges over many further k-points): 4.2 min on 16 vCPUs (AMD EPYC).", "Together these used 2.1 vCPU-hours.", "Of these, the runs added for a study of the band edges with spin–orbit coupling (methods run: r²SCAN+SOC) used 67 vCPU-minutes.", "A calculation may also rest on runs that weren't added for it."]}}